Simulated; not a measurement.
{"material": "amorphous Nb₀.₆Be₀.₄O₁.₆₃N₀.₁₈ on GaN", "family": "amorphous insulators on GaN and silicon carbide", "design": {"channel": "GaN", "host": "Nb", "guest": "Be", "share": 0.4, "nitrogen": 0.1}, "what": "one periodic stack of amorphous Nb₀.₆Be₀.₄O₁.₆₃N₀.₁₈ and GaN(0001), with two interfaces", "formula": "Be16Ga120Nb24H18N128O73", "method": "Quenched from the melt with the learned potential PET-MAD, and partly relaxed in r²SCAN with the channel's inner planes held. The barriers use this stack's line-up, HSE06 edges for the channel, and dielectric-dependent PBE0 edges for the vibrating glass. The channel is two mirrored halves, whose backs are capped with hydrogen and face each other across a gap.", "check_against_measurements": {"summary": "Barriers for holes were compared with 18 photoemission values from three groups, mostly of simple oxides on GaN. A change of insulator within one group's values was 0.63 eV off, against 1.03 eV for predicting no change, but among the metal oxides alone it was hardly better than predicting no change. Barriers for electrons failed the same check (1.6 eV off, no better than no change), and oxynitrides, the interface's own dipole and the other properties are unchecked.", "properties": {"barrier for holes": {"bar": "missed, with an error in a change of 0.63 eV, where 0.5 was allowed and predicting no change gives 1.03", "least_change_taken_as_resolved": "0.65 eV"}}, "failed": {"barrier for electrons": "an error in a change of 1.63 eV, against a bar of 0.50 and 1.60 for predicting no change"}}, "known_limit": "Against 12 measured cases on GaN and SiC, ten of this method's conduction edges were within about 0.8 eV, as often high as low. MgO's was about 3 eV too low, and that of an oxide of Al and Ti 1.5 eV too high. So a change in the barrier for electrons between insulators was no better than predicting none.", "caveats": ["By our own rule, a cell is partly crystallised if its cations' strongest Bragg peak is over half a perfect crystal's. Glassy ones have 0.15 to 0.4 of it, and some lie between.", "The hybrid's gaps of these glasses can miss those of real films by about 2 eV either way. Silica's is 9.9 eV against a measured 8.9 (Afanas'ev and Stesmans, 2000), and MgO's barriers on GaN are 2.3 eV for holes and 0.1 for electrons, against a measured 1.2 and 2.8 (Supardan and colleagues, 2019)."], "quench_ps": 14.4, "partly_crystallised": false, "strongest_bragg_peak_of_the_cations": 0.228, "barriers_ev": {"electrons": 0.817, "holes": 0.767}, "r2scan_gap_at_one_k_point_ev": 2.274, "largest_force_left_ev_angstrom": 0.1, "structure_from_learned_potential": {"lattice_angstrom": [[9.567, 5.524, 0.0], [-9.567, 5.524, 0.0], [0.0, 0.0, 47.918]], "sites_fractional": [["Ga", 0.9943, 0.4936, 0.587], ["Ga", 0.1659, 0.8338, 0.5819], ["Ga", 0.0001, 0.006, 0.5866], ["Ga", 0.1641, 0.3346, 0.5824], ["Ga", 0.3329, 0.6673, 0.5846], ["Ga", 0.3298, 0.1656, 0.5825], ["Ga", 0.4919, 0.5008, 0.5895], ["Ga", 0.6682, 0.8379, 0.5858], ["Ga", 0.4947, 0.9984, 0.5887], ["Ga", 0.6639, 0.3337, 0.5844], ["Ga", 0.8407, 0.6725, 0.5873], ["Ga", 0.8276, 0.1657, 0.5819], ["N", 0.1611, 0.6598, 0.5722], ["N", 0.3349, 0.0009, 0.5711], ["N", 0.1641, 0.1674, 0.5709], ["N", 0.3343, 0.5031, 0.5712], ["N", 0.5014, 0.8374, 0.5725], ["N", 0.498, 0.3384, 0.5735], ["N", 0.6669, 0.6661, 0.5753], ["N", 0.8319, 0.9994, 0.5713], ["N", 0.6567, 0.1638, 0.5718], ["N", 0.8327, 0.502, 0.5731], ["N", 0.0004, 0.8398, 0.5718], ["N", 0.9946, 0.3322, 0.5708], ["Ga", 0.1658, 0.6644, 0.5313], ["Ga", 0.3349, 0.0002, 0.5308], ["Ga", 0.1654, 0.1659, 0.5307], ["Ga", 0.3347, 0.501, 0.5311], ["Ga", 0.5007, 0.8349, 0.5318], ["Ga", 0.5001, 0.3353, 0.5318], ["Ga", 0.6665, 0.6661, 0.5328], ["Ga", 0.8333, 0.9992, 0.531], ["Ga", 0.6639, 0.1653, 0.5312], ["Ga", 0.8341, 0.5009, 0.5318], ["Ga", 0.9993, 0.8345, 0.5313], ["Ga", 0.9994, 0.3339, 0.5306], ["N", 0.0, 0.5, 0.518], ["N", 0.1667, 0.8333, 0.518], ["N", 0.0, 0.0, 0.518], ["N", 0.1667, 0.3333, 0.518], ["N", 0.3333, 0.6667, 0.518], ["N", 0.3333, 0.1667, 0.518], ["N", 0.5, 0.5, 0.518], ["N", 0.6667, 0.8333, 0.518], ["N", 0.5, 0.0, 0.518], ["N", 0.6667, 0.3333, 0.518], ["N", 0.8333, 0.6667, 0.518], ["N", 0.8333, 0.1667, 0.518], ["Ga", 0.0, 0.5, 0.4771], ["Ga", 0.1667, 0.8333, 0.4771], ["Ga", 0.0, 0.0, 0.4771], ["Ga", 0.1667, 0.3333, 0.4771], ["Ga", 0.3333, 0.6667, 0.4771], ["Ga", 0.3333, 0.1667, 0.4771], ["Ga", 0.5, 0.5, 0.4771], ["Ga", 0.6667, 0.8333, 0.4771], ["Ga", 0.5, 0.0, 0.4771], ["Ga", 0.6667, 0.3333, 0.4771], ["Ga", 0.8333, 0.6667, 0.4771], ["Ga", 0.8333, 0.1667, 0.4771], ["N", 0.1667, 0.6667, 0.4638], ["N", 0.3333, 1.0, 0.4638], ["N", 0.1667, 0.1667, 0.4638], ["N", 0.3333, 0.5, 0.4638], ["N", 0.5, 0.8333, 0.4638], ["N", 0.5, 0.3333, 0.4638], ["N", 0.6667, 0.6667, 0.4638], ["N", 0.8333, 1.0, 0.4638], ["N", 0.6667, 0.1667, 0.4638], ["N", 0.8333, 0.5, 0.4638], ["N", 0.0, 0.8333, 0.4638], ["N", 1.0, 0.3333, 0.4638], ["Ga", 0.1667, 0.6667, 0.4229], ["Ga", 0.3333, 1.0, 0.4229], ["Ga", 0.1667, 0.1667, 0.4229], ["Ga", 0.3333, 0.5, 0.4229], ["Ga", 0.5, 0.8333, 0.4229], ["Ga", 0.5, 0.3333, 0.4229], ["Ga", 0.6667, 0.6667, 0.4229], ["Ga", 0.8333, 1.0, 0.4229], ["Ga", 0.6667, 0.1667, 0.4229], ["Ga", 0.8333, 0.5, 0.4229], ["Ga", 0.0, 0.8333, 0.4229], ["Ga", 1.0, 0.3333, 0.4229], ["N", 0.0, 0.5, 0.4096], ["N", 0.1667, 0.8333, 0.4096], ["N", 0.0, 0.0, 0.4096], ["N", 0.1667, 0.3333, 0.4096], ["N", 0.3333, 0.6667, 0.4096], ["N", 0.3333, 0.1667, 0.4096], ["N", 0.5, 0.5, 0.4096], ["N", 0.6667, 0.8333, 0.4096], ["N", 0.5, 0.0, 0.4096], ["N", 0.6667, 0.3333, 0.4096], ["N", 0.8333, 0.6667, 0.4096], ["N", 0.8333, 0.1667, 0.4096], ["Ga", 0.0, 0.5, 0.3687], ["Ga", 0.1667, 0.8333, 0.3687], ["Ga", 0.0, 0.0, 0.3687], ["Ga", 0.1667, 0.3333, 0.3687], ["Ga", 0.3333, 0.6667, 0.3687], ["Ga", 0.3333, 0.1667, 0.3687], ["Ga", 0.5, 0.5, 0.3687], ["Ga", 0.6667, 0.8333, 0.3687], ["Ga", 0.5, 0.0, 0.3687], ["Ga", 0.6667, 0.3333, 0.3687], ["Ga", 0.8333, 0.6667, 0.3687], ["Ga", 0.8333, 0.1667, 0.3687], ["N", 0.1667, 0.6667, 0.3554], ["N", 0.3333, 1.0, 0.3554], ["N", 0.1667, 0.1667, 0.3554], ["N", 0.3333, 0.5, 0.3554], ["N", 0.5, 0.8333, 0.3554], ["N", 0.5, 0.3333, 0.3554], ["N", 0.6667, 0.6667, 0.3554], ["N", 0.8333, 1.0, 0.3554], ["N", 0.6667, 0.1667, 0.3554], ["N", 0.8333, 0.5, 0.3554], ["N", 0.0, 0.8333, 0.3554], ["N", 1.0, 0.3333, 0.3554], ["H", 0.3333, 1.0, 0.3341], ["H", 0.1667, 0.1667, 0.3341], ["H", 0.3333, 0.5, 0.3341], ["H", 0.5, 0.8333, 0.3341], ["H", 0.6667, 0.6667, 0.3341], ["H", 0.6667, 0.1667, 0.3341], ["H", 0.8333, 0.5, 0.3341], ["H", 0.0, 0.8333, 0.3341], ["H", 1.0, 0.3333, 0.3341], ["Ga", 0.0008, 0.5011, 0.0062], ["Ga", 0.1734, 0.8385, 0.9995], ["Ga", 0.0057, 0.0042, 0.0008], ["Ga", 0.1694, 0.3329, 0.0005], ["Ga", 0.3371, 0.6676, 0.9991], ["Ga", 0.3355, 0.1685, 0.0002], ["Ga", 0.5046, 0.5019, 0.0017], ["Ga", 0.6699, 0.8334, 0.0021], ["Ga", 0.5008, 0.0006, 0.0008], ["Ga", 0.6739, 0.3337, 0.9981], ["Ga", 0.8431, 0.677, 0.9966], ["Ga", 0.8349, 0.1641, 0.0008], ["N", 0.1699, 0.6677, 0.013], ["N", 0.3371, 0.0018, 0.0142], ["N", 0.1697, 0.1701, 0.0147], ["N", 0.3337, 0.501, 0.0133], ["N", 0.5002, 0.8328, 0.014], ["N", 0.5086, 0.3359, 0.0127], ["N", 0.6757, 0.6685, 0.0134], ["N", 0.8369, 0.9994, 0.0147], ["N", 0.6689, 0.1663, 0.0132], ["N", 0.8359, 0.5067, 0.0123], ["N", 0.0061, 0.8363, 0.0133], ["N", 0.0002, 0.3339, 0.0138], ["Ga", 0.1689, 0.6687, 0.0545], ["Ga", 0.3338, 0.0004, 0.0543], ["Ga", 0.167, 0.1666, 0.0546], ["Ga", 0.3331, 0.5002, 0.0541], ["Ga", 0.4999, 0.8334, 0.0544], ["Ga", 0.5011, 0.3331, 0.0537], ["Ga", 0.669, 0.6673, 0.054], ["Ga", 0.8342, 0.9997, 0.0547], ["Ga", 0.6667, 0.1666, 0.054], ["Ga", 0.8316, 0.5014, 0.0541], ["Ga", 0.0004, 0.8334, 0.0537], ["Ga", 1.0, 0.3319, 0.0549], ["N", 0.0, 0.5, 0.0676], ["N", 0.1667, 0.8333, 0.0676], ["N", 0.0, 0.0, 0.0676], ["N", 0.1667, 0.3333, 0.0676], ["N", 0.3333, 0.6667, 0.0676], ["N", 0.3333, 0.1667, 0.0676], ["N", 0.5, 0.5, 0.0676], ["N", 0.6667, 0.8333, 0.0676], ["N", 0.5, 0.0, 0.0676], ["N", 0.6667, 0.3333, 0.0676], ["N", 0.8333, 0.6667, 0.0676], ["N", 0.8333, 0.1667, 0.0676], ["Ga", 0.0, 0.5, 0.1084], ["Ga", 0.1667, 0.8333, 0.1084], ["Ga", 0.0, 0.0, 0.1084], ["Ga", 0.1667, 0.3333, 0.1084], ["Ga", 0.3333, 0.6667, 0.1084], ["Ga", 0.3333, 0.1667, 0.1084], ["Ga", 0.5, 0.5, 0.1084], ["Ga", 0.6667, 0.8333, 0.1084], ["Ga", 0.5, 0.0, 0.1084], ["Ga", 0.6667, 0.3333, 0.1084], ["Ga", 0.8333, 0.6667, 0.1084], ["Ga", 0.8333, 0.1667, 0.1084], ["N", 0.1667, 0.6667, 0.1218], ["N", 0.3333, 1.0, 0.1218], ["N", 0.1667, 0.1667, 0.1218], ["N", 0.3333, 0.5, 0.1218], ["N", 0.5, 0.8333, 0.1218], ["N", 0.5, 0.3333, 0.1218], ["N", 0.6667, 0.6667, 0.1218], ["N", 0.8333, 1.0, 0.1218], ["N", 0.6667, 0.1667, 0.1218], ["N", 0.8333, 0.5, 0.1218], ["N", 0.0, 0.8333, 0.1218], ["N", 1.0, 0.3333, 0.1218], ["Ga", 0.1667, 0.6667, 0.1626], ["Ga", 0.3333, 1.0, 0.1626], ["Ga", 0.1667, 0.1667, 0.1626], ["Ga", 0.3333, 0.5, 0.1626], ["Ga", 0.5, 0.8333, 0.1626], ["Ga", 0.5, 0.3333, 0.1626], ["Ga", 0.6667, 0.6667, 0.1626], ["Ga", 0.8333, 1.0, 0.1626], ["Ga", 0.6667, 0.1667, 0.1626], ["Ga", 0.8333, 0.5, 0.1626], ["Ga", 0.0, 0.8333, 0.1626], ["Ga", 1.0, 0.3333, 0.1626], ["N", 0.0, 0.5, 0.176], ["N", 0.1667, 0.8333, 0.176], ["N", 0.0, 0.0, 0.176], ["N", 0.1667, 0.3333, 0.176], ["N", 0.3333, 0.6667, 0.176], ["N", 0.3333, 0.1667, 0.176], ["N", 0.5, 0.5, 0.176], ["N", 0.6667, 0.8333, 0.176], ["N", 0.5, 0.0, 0.176], ["N", 0.6667, 0.3333, 0.176], ["N", 0.8333, 0.6667, 0.176], ["N", 0.8333, 0.1667, 0.176], ["Ga", 0.0, 0.5, 0.2168], ["Ga", 0.1667, 0.8333, 0.2168], ["Ga", 0.0, 0.0, 0.2168], ["Ga", 0.1667, 0.3333, 0.2168], ["Ga", 0.3333, 0.6667, 0.2168], ["Ga", 0.3333, 0.1667, 0.2168], ["Ga", 0.5, 0.5, 0.2168], ["Ga", 0.6667, 0.8333, 0.2168], ["Ga", 0.5, 0.0, 0.2168], ["Ga", 0.6667, 0.3333, 0.2168], ["Ga", 0.8333, 0.6667, 0.2168], ["Ga", 0.8333, 0.1667, 0.2168], ["N", 0.1667, 0.6667, 0.2302], ["N", 0.3333, 1.0, 0.2302], ["N", 0.1667, 0.1667, 0.2302], ["N", 0.3333, 0.5, 0.2302], ["N", 0.5, 0.8333, 0.2302], ["N", 0.5, 0.3333, 0.2302], ["N", 0.6667, 0.6667, 0.2302], ["N", 0.8333, 1.0, 0.2302], ["N", 0.6667, 0.1667, 0.2302], ["N", 0.8333, 0.5, 0.2302], ["N", 0.0, 0.8333, 0.2302], ["N", 1.0, 0.3333, 0.2302], ["H", 0.3333, 1.0, 0.2514], ["H", 0.1667, 0.1667, 0.2514], ["H", 0.3333, 0.5, 0.2514], ["H", 0.5, 0.8333, 0.2514], ["H", 0.6667, 0.6667, 0.2514], ["H", 0.6667, 0.1667, 0.2514], ["H", 0.8333, 0.5, 0.2514], ["H", 0.0, 0.8333, 0.2514], ["H", 1.0, 0.3333, 0.2514], ["Be", 0.3937, 0.1923, 0.9379], ["Nb", 0.0659, 0.4102, 0.8509], ["O", 0.9411, 0.6298, 0.6767], ["O", 0.9533, 0.9614, 0.8213], ["Be", 0.0409, 0.873, 0.9518], ["Nb", 0.258, 0.1208, 0.6568], ["O", 0.8234, 0.991, 0.9189], ["N", 0.8055, 0.1759, 0.7375], ["O", 0.341, 0.0779, 0.9134], ["Nb", 0.512, 0.6898, 0.6446], ["N", 0.8387, 0.5214, 0.9132], ["Nb", 0.8331, 0.1074, 0.883], ["O", 0.092, 0.3878, 0.7551], ["O", 0.1546, 0.1639, 0.9139], ["O", 0.2094, 0.9894, 0.74], ["O", 0.4258, 0.7169, 0.6768], ["O", 0.2481, 0.6052, 0.7132], ["O", 0.9684, 0.247, 0.9106], ["Nb", 0.9716, 0.1915, 0.7387], ["O", 0.8785, 0.2609, 0.8588], ["Be", 0.0709, 0.3368, 0.7852], ["O", 0.3048, 0.8194, 0.8997], ["O", 0.9402, 0.0409, 0.8687], ["O", 0.1766, 0.0297, 0.8741], ["O", 0.0992, 0.3026, 0.7089], ["N", 0.4502, 0.5135, 0.6288], ["O", 0.273, 0.8369, 0.781], ["O", 0.4546, 0.9733, 0.6277], ["O", 0.6785, 0.3223, 0.6232], ["Nb", 0.8828, 0.535, 0.7116], ["O", 0.162, 0.3568, 0.6194], ["O", 0.6449, 0.9707, 0.871], ["O", 0.2297, 0.2697, 0.6646], ["O", 0.4838, 0.372, 0.7075], ["Be", 0.3362, 0.5144, 0.8841], ["O", 0.8967, 0.7581, 0.874], ["N", 0.524, 0.8318, 0.9181], ["O", 0.0445, 0.8752, 0.919], ["O", 0.5748, 0.7688, 0.7215], ["Nb", 0.5156, 0.6521, 0.9356], ["O", 0.9884, 0.1691, 0.7813], ["O", 0.9897, 0.4589, 0.7123], ["Be", 0.1163, 0.3182, 0.6774], ["O", 0.9604, 0.2519, 0.6596], ["O", 0.3394, 0.6893, 0.9599], ["Nb", 0.001, 0.838, 0.7406], ["O", 0.8411, 0.1268, 0.9637], ["O", 0.609, 0.2633, 0.8831], ["O", 0.1396, 0.8796, 0.8288], ["O", 0.8905, 0.722, 0.9584], ["Nb", 0.3227, 0.9426, 0.8165], ["Be", 0.2519, 0.6225, 0.6769], ["Be", 0.2151, 0.7157, 0.7254], ["O", 0.4216, 0.6532, 0.8683], ["O", 0.1281, 0.3115, 0.963], ["Be", 0.511, 0.0712, 0.6529], ["O", 0.9467, 0.8125, 0.7765], ["O", 0.7292, 0.3827, 0.7316], ["O", 0.7932, 0.1499, 0.6198], ["O", 0.1965, 0.3844, 0.8744], ["Nb", 0.5567, 0.2712, 0.7003], ["O", 0.971, 0.4473, 0.6263], ["O", 0.5317, 0.1406, 0.7324], ["Nb", 0.7002, 0.3332, 0.9235], ["O", 0.2124, 0.7343, 0.6628], ["O", 0.6639, 0.1281, 0.6643], ["Nb", 0.4224, 0.1793, 0.8774], ["O", 0.3026, 0.1445, 0.6205], ["O", 0.676, 0.6705, 0.9169], ["O", 0.5349, 0.3249, 0.9306], ["O", 0.0877, 0.5723, 0.8581], ["O", 0.3994, 0.1067, 0.8411], ["O", 0.1947, 0.4731, 0.6627], ["Nb", 0.0531, 0.7591, 0.65], ["Be", 0.2255, 0.2736, 0.8898], ["O", 0.1, 0.4019, 0.8135], ["Nb", 0.4536, 0.8254, 0.8768], ["Be", 0.4235, 0.7394, 0.7117], ["Nb", 0.852, 0.0467, 0.6452], ["O", 0.3712, 0.5213, 0.9149], ["O", 0.0691, 0.7057, 0.7309], ["Be", 0.1697, 0.0225, 0.908], ["O", 0.1094, 0.9361, 0.667], ["N", 0.8358, 0.7109, 0.7206], ["Be", 0.074, 0.3973, 0.6386], ["O", 0.1888, 0.8238, 0.6193], ["O", 0.6719, 0.8519, 0.6264], ["Nb", 0.894, 0.9652, 0.7852], ["O", 0.9071, 0.701, 0.6239], ["O", 0.433, 0.0852, 0.787], ["N", 0.1881, 0.8439, 0.9599], ["O", 0.7387, 0.338, 0.9624], ["Nb", 0.3321, 0.8406, 0.9405], ["O", 0.8278, 0.9586, 0.6824], ["O", 0.3975, 0.8619, 0.8396], ["Nb", 0.6713, 0.9841, 0.9388], ["Nb", 0.0183, 0.9147, 0.8541], ["Nb", 0.7912, 0.3004, 0.648], ["Be", 0.6969, 0.2288, 0.7392], ["Nb", 0.8593, 0.6958, 0.9152], ["O", 0.5032, 0.5399, 0.965], ["Nb", 0.0169, 0.1644, 0.9399], ["O", 0.3743, 0.3142, 0.8791], ["O", 0.7417, 0.3868, 0.6797], ["O", 0.9465, 0.9905, 0.7412], ["Nb", 0.7257, 0.7869, 0.7025], ["O", 0.3179, 0.1641, 0.964], ["O", 0.3627, 0.7071, 0.6227], ["Be", 0.1283, 0.4505, 0.7236], ["O", 0.6468, 0.6776, 0.6721], ["O", 0.4986, 0.9882, 0.9611], ["N", 0.4273, 0.1367, 0.6719], ["O", 0.6983, 0.1478, 0.9178], ["Be", 0.3154, 0.8136, 0.6344], ["O", 0.7173, 0.8943, 0.7864], ["O", 0.3674, 0.8446, 0.7277], ["N", 0.9784, 0.0282, 0.6257], ["Be", 0.2809, 0.4105, 0.6417], ["O", 0.6478, 0.8309, 0.9641], ["O", 0.018, 0.0039, 0.9622], ["Nb", 0.363, 0.9817, 0.7531]]}, "structure_after_r2scan": {"lattice_angstrom": [[9.567, 5.524, 0.0], [-9.567, 5.524, 0.0], [0.0, 0.0, 47.918]], "sites_fractional": [["Ga", 0.9944, 0.4911, 0.5869], ["Ga", 0.1656, 0.831, 0.5825], ["Ga", 0.9995, 0.0042, 0.5869], ["Ga", 0.164, 0.3327, 0.5822], ["Ga", 0.3332, 0.6653, 0.5849], ["Ga", 0.3284, 0.162, 0.5828], ["Ga", 0.4914, 0.4981, 0.5897], ["Ga", 0.667, 0.8354, 0.5861], ["Ga", 0.4945, 0.9956, 0.5887], ["Ga", 0.664, 0.3312, 0.5845], ["Ga", 0.8409, 0.6698, 0.5876], ["Ga", 0.8267, 0.1633, 0.5821], ["N", 0.1614, 0.6578, 0.5721], ["N", 0.3341, 0.9978, 0.5713], ["N", 0.1638, 0.1652, 0.5709], ["N", 0.3345, 0.5014, 0.5712], ["N", 0.5011, 0.8354, 0.5724], ["N", 0.4971, 0.3351, 0.5738], ["N", 0.6669, 0.664, 0.5754], ["N", 0.831, 0.9971, 0.5714], ["N", 0.6564, 0.1618, 0.5717], ["N", 0.8326, 0.4997, 0.573], ["N", 0.0005, 0.8377, 0.5722], ["N", 0.994, 0.3298, 0.5707], ["Ga", 0.1658, 0.6642, 0.5314], ["Ga", 0.3347, 0.9997, 0.531], ["Ga", 0.1653, 0.1656, 0.5308], ["Ga", 0.3347, 0.5011, 0.5312], ["Ga", 0.5008, 0.8348, 0.5318], ["Ga", 0.4998, 0.3349, 0.532], ["Ga", 0.6665, 0.6659, 0.533], ["Ga", 0.8332, 0.9989, 0.5311], ["Ga", 0.6638, 0.165, 0.5313], ["Ga", 0.8341, 0.5007, 0.5319], ["Ga", 0.9995, 0.8343, 0.5316], ["Ga", 0.9993, 0.3337, 0.5306], ["N", 0.0, 0.5, 0.518], ["N", 0.1667, 0.8333, 0.518], ["N", 0.0, 0.0, 0.518], ["N", 0.1667, 0.3333, 0.518], ["N", 0.3333, 0.6667, 0.518], ["N", 0.3333, 0.1667, 0.518], ["N", 0.5, 0.5, 0.518], ["N", 0.6667, 0.8333, 0.518], ["N", 0.5, 0.0, 0.518], ["N", 0.6667, 0.3333, 0.518], ["N", 0.8333, 0.6667, 0.518], ["N", 0.8333, 0.1667, 0.518], ["Ga", 0.0, 0.5, 0.4771], ["Ga", 0.1667, 0.8333, 0.4771], ["Ga", 0.0, 0.0, 0.4771], ["Ga", 0.1667, 0.3333, 0.4771], ["Ga", 0.3333, 0.6667, 0.4771], ["Ga", 0.3333, 0.1667, 0.4771], ["Ga", 0.5, 0.5, 0.4771], ["Ga", 0.6667, 0.8333, 0.4771], ["Ga", 0.5, 0.0, 0.4771], ["Ga", 0.6667, 0.3333, 0.4771], ["Ga", 0.8333, 0.6667, 0.4771], ["Ga", 0.8333, 0.1667, 0.4771], ["N", 0.1667, 0.6667, 0.4638], ["N", 0.3333, 1.0, 0.4638], ["N", 0.1667, 0.1667, 0.4638], ["N", 0.3333, 0.5, 0.4638], ["N", 0.5, 0.8333, 0.4638], ["N", 0.5, 0.3333, 0.4638], ["N", 0.6667, 0.6667, 0.4638], ["N", 0.8333, 1.0, 0.4638], ["N", 0.6667, 0.1667, 0.4638], ["N", 0.8333, 0.5, 0.4638], ["N", 0.0, 0.8333, 0.4638], ["N", 1.0, 0.3333, 0.4638], ["Ga", 0.1667, 0.6667, 0.4229], ["Ga", 0.3333, 1.0, 0.4229], ["Ga", 0.1667, 0.1667, 0.4229], ["Ga", 0.3333, 0.5, 0.4229], ["Ga", 0.5, 0.8333, 0.4229], ["Ga", 0.5, 0.3333, 0.4229], ["Ga", 0.6667, 0.6667, 0.4229], ["Ga", 0.8333, 1.0, 0.4229], ["Ga", 0.6667, 0.1667, 0.4229], ["Ga", 0.8333, 0.5, 0.4229], ["Ga", 0.0, 0.8333, 0.4229], ["Ga", 1.0, 0.3333, 0.4229], ["N", 0.0, 0.5, 0.4096], ["N", 0.1667, 0.8333, 0.4096], ["N", 0.0, 0.0, 0.4096], ["N", 0.1667, 0.3333, 0.4096], ["N", 0.3333, 0.6667, 0.4096], ["N", 0.3333, 0.1667, 0.4096], ["N", 0.5, 0.5, 0.4096], ["N", 0.6667, 0.8333, 0.4096], ["N", 0.5, 0.0, 0.4096], ["N", 0.6667, 0.3333, 0.4096], ["N", 0.8333, 0.6667, 0.4096], ["N", 0.8333, 0.1667, 0.4096], ["Ga", 0.0, 0.5, 0.3687], ["Ga", 0.1667, 0.8333, 0.3687], ["Ga", 0.0, 0.0, 0.3687], ["Ga", 0.1667, 0.3333, 0.3687], ["Ga", 0.3333, 0.6667, 0.3687], ["Ga", 0.3333, 0.1667, 0.3687], ["Ga", 0.5, 0.5, 0.3687], ["Ga", 0.6667, 0.8333, 0.3687], ["Ga", 0.5, 0.0, 0.3687], ["Ga", 0.6667, 0.3333, 0.3687], ["Ga", 0.8333, 0.6667, 0.3687], ["Ga", 0.8333, 0.1667, 0.3687], ["N", 0.1667, 0.6667, 0.3554], ["N", 0.3333, 1.0, 0.3554], ["N", 0.1667, 0.1667, 0.3554], ["N", 0.3333, 0.5, 0.3554], ["N", 0.5, 0.8333, 0.3554], ["N", 0.5, 0.3333, 0.3554], ["N", 0.6667, 0.6667, 0.3554], ["N", 0.8333, 1.0, 0.3554], ["N", 0.6667, 0.1667, 0.3554], ["N", 0.8333, 0.5, 0.3554], ["N", 0.0, 0.8333, 0.3554], ["N", 1.0, 0.3333, 0.3554], ["H", 0.3333, 1.0, 0.3341], ["H", 0.1667, 0.1667, 0.3341], ["H", 0.3333, 0.5, 0.3341], ["H", 0.5, 0.8333, 0.3341], ["H", 0.6667, 0.6667, 0.3341], ["H", 0.6667, 0.1667, 0.3341], ["H", 0.8333, 0.5, 0.3341], ["H", 0.0, 0.8333, 0.3341], ["H", 1.0, 0.3333, 0.3341], ["Ga", 0.0003, 0.5013, 0.0059], ["Ga", 0.1727, 0.8391, 0.9994], ["Ga", 0.0047, 0.0044, 0.0004], ["Ga", 0.1678, 0.3327, 0.0003], ["Ga", 0.3361, 0.6679, 0.9992], ["Ga", 0.3348, 0.169, 0.9999], ["Ga", 0.503, 0.5022, 0.0012], ["Ga", 0.6685, 0.8339, 0.0014], ["Ga", 0.4997, 0.001, 0.0006], ["Ga", 0.6718, 0.3332, 0.9976], ["Ga", 0.842, 0.6771, 0.9963], ["Ga", 0.8336, 0.1637, 0.0007], ["N", 0.1692, 0.6679, 0.013], ["N", 0.3367, 0.0026, 0.0141], ["N", 0.1688, 0.17, 0.0145], ["N", 0.3324, 0.5009, 0.0132], ["N", 0.4996, 0.8334, 0.0139], ["N", 0.5074, 0.3367, 0.0125], ["N", 0.6744, 0.6691, 0.013], ["N", 0.8359, 0.9991, 0.0144], ["N", 0.6681, 0.1668, 0.0131], ["N", 0.8348, 0.5061, 0.0119], ["N", 0.0051, 0.8365, 0.0132], ["N", 0.9991, 0.3336, 0.0137], ["Ga", 0.1688, 0.6687, 0.0545], ["Ga", 0.3338, 0.0006, 0.0542], ["Ga", 0.1669, 0.1666, 0.0544], ["Ga", 0.3329, 0.5002, 0.054], ["Ga", 0.4999, 0.8336, 0.0542], ["Ga", 0.5009, 0.3333, 0.0535], ["Ga", 0.6687, 0.6674, 0.0537], ["Ga", 0.834, 0.9995, 0.0545], ["Ga", 0.6664, 0.1666, 0.0538], ["Ga", 0.8313, 0.5013, 0.0538], ["Ga", 0.0003, 0.8336, 0.0536], ["Ga", 0.9999, 0.3319, 0.0548], ["N", 0.0, 0.5, 0.0676], ["N", 0.1667, 0.8333, 0.0676], ["N", 0.0, 0.0, 0.0676], ["N", 0.1667, 0.3333, 0.0676], ["N", 0.3333, 0.6667, 0.0676], ["N", 0.3333, 0.1667, 0.0676], ["N", 0.5, 0.5, 0.0676], ["N", 0.6667, 0.8333, 0.0676], ["N", 0.5, 0.0, 0.0676], ["N", 0.6667, 0.3333, 0.0676], ["N", 0.8333, 0.6667, 0.0676], ["N", 0.8333, 0.1667, 0.0676], ["Ga", 0.0, 0.5, 0.1084], ["Ga", 0.1667, 0.8333, 0.1084], ["Ga", 0.0, 0.0, 0.1084], ["Ga", 0.1667, 0.3333, 0.1084], ["Ga", 0.3333, 0.6667, 0.1084], ["Ga", 0.3333, 0.1667, 0.1084], ["Ga", 0.5, 0.5, 0.1084], ["Ga", 0.6667, 0.8333, 0.1084], ["Ga", 0.5, 0.0, 0.1084], ["Ga", 0.6667, 0.3333, 0.1084], ["Ga", 0.8333, 0.6667, 0.1084], ["Ga", 0.8333, 0.1667, 0.1084], ["N", 0.1667, 0.6667, 0.1218], ["N", 0.3333, 1.0, 0.1218], ["N", 0.1667, 0.1667, 0.1218], ["N", 0.3333, 0.5, 0.1218], ["N", 0.5, 0.8333, 0.1218], ["N", 0.5, 0.3333, 0.1218], ["N", 0.6667, 0.6667, 0.1218], ["N", 0.8333, 1.0, 0.1218], ["N", 0.6667, 0.1667, 0.1218], ["N", 0.8333, 0.5, 0.1218], ["N", 0.0, 0.8333, 0.1218], ["N", 1.0, 0.3333, 0.1218], ["Ga", 0.1667, 0.6667, 0.1626], ["Ga", 0.3333, 1.0, 0.1626], ["Ga", 0.1667, 0.1667, 0.1626], ["Ga", 0.3333, 0.5, 0.1626], ["Ga", 0.5, 0.8333, 0.1626], ["Ga", 0.5, 0.3333, 0.1626], ["Ga", 0.6667, 0.6667, 0.1626], ["Ga", 0.8333, 1.0, 0.1626], ["Ga", 0.6667, 0.1667, 0.1626], ["Ga", 0.8333, 0.5, 0.1626], ["Ga", 0.0, 0.8333, 0.1626], ["Ga", 1.0, 0.3333, 0.1626], ["N", 0.0, 0.5, 0.176], ["N", 0.1667, 0.8333, 0.176], ["N", 0.0, 0.0, 0.176], ["N", 0.1667, 0.3333, 0.176], ["N", 0.3333, 0.6667, 0.176], ["N", 0.3333, 0.1667, 0.176], ["N", 0.5, 0.5, 0.176], ["N", 0.6667, 0.8333, 0.176], ["N", 0.5, 0.0, 0.176], ["N", 0.6667, 0.3333, 0.176], ["N", 0.8333, 0.6667, 0.176], ["N", 0.8333, 0.1667, 0.176], ["Ga", 0.0, 0.5, 0.2168], ["Ga", 0.1667, 0.8333, 0.2168], ["Ga", 0.0, 0.0, 0.2168], ["Ga", 0.1667, 0.3333, 0.2168], ["Ga", 0.3333, 0.6667, 0.2168], ["Ga", 0.3333, 0.1667, 0.2168], ["Ga", 0.5, 0.5, 0.2168], ["Ga", 0.6667, 0.8333, 0.2168], ["Ga", 0.5, 0.0, 0.2168], ["Ga", 0.6667, 0.3333, 0.2168], ["Ga", 0.8333, 0.6667, 0.2168], ["Ga", 0.8333, 0.1667, 0.2168], ["N", 0.1667, 0.6667, 0.2302], ["N", 0.3333, 1.0, 0.2302], ["N", 0.1667, 0.1667, 0.2302], ["N", 0.3333, 0.5, 0.2302], ["N", 0.5, 0.8333, 0.2302], ["N", 0.5, 0.3333, 0.2302], ["N", 0.6667, 0.6667, 0.2302], ["N", 0.8333, 1.0, 0.2302], ["N", 0.6667, 0.1667, 0.2302], ["N", 0.8333, 0.5, 0.2302], ["N", 0.0, 0.8333, 0.2302], ["N", 1.0, 0.3333, 0.2302], ["H", 0.3333, 1.0, 0.2514], ["H", 0.1667, 0.1667, 0.2514], ["H", 0.3333, 0.5, 0.2514], ["H", 0.5, 0.8333, 0.2514], ["H", 0.6667, 0.6667, 0.2514], ["H", 0.6667, 0.1667, 0.2514], ["H", 0.8333, 0.5, 0.2514], ["H", 0.0, 0.8333, 0.2514], ["H", 1.0, 0.3333, 0.2514], ["Be", 0.3844, 0.1931, 0.9366], ["Nb", 0.0587, 0.4035, 0.8482], ["O", 0.9473, 0.5984, 0.6749], ["O", 0.8818, 0.9092, 0.8228], ["Be", 0.0377, 0.8732, 0.9514], ["Nb", 0.2494, 0.1054, 0.6567], ["O", 0.8189, 0.9941, 0.9178], ["N", 0.7949, 0.1465, 0.7354], ["O", 0.3308, 0.0795, 0.9121], ["Nb", 0.5137, 0.6817, 0.6456], ["N", 0.8254, 0.5205, 0.9122], ["Nb", 0.8251, 0.1149, 0.8829], ["O", 0.0798, 0.3533, 0.7547], ["O", 0.1466, 0.165, 0.9129], ["O", 0.1949, 0.967, 0.7383], ["O", 0.4225, 0.7011, 0.6777], ["O", 0.2415, 0.5827, 0.7138], ["O", 0.9639, 0.2515, 0.9113], ["Nb", 0.9588, 0.1586, 0.7364], ["O", 0.8698, 0.2706, 0.8602], ["Be", 0.056, 0.294, 0.7839], ["O", 0.2962, 0.8158, 0.9008], ["O", 0.9419, 0.0584, 0.8667], ["O", 0.168, 0.0262, 0.8728], ["O", 0.0906, 0.2799, 0.7079], ["N", 0.4493, 0.5062, 0.6293], ["O", 0.2662, 0.8311, 0.7822], ["O", 0.4534, 0.9669, 0.6275], ["O", 0.6789, 0.3175, 0.6231], ["Nb", 0.8754, 0.5117, 0.7103], ["O", 0.1611, 0.3497, 0.6191], ["O", 0.6404, 0.9758, 0.8705], ["O", 0.2257, 0.2579, 0.664], ["O", 0.466, 0.3466, 0.7091], ["Be", 0.3283, 0.5228, 0.8832], ["O", 0.8918, 0.7636, 0.8743], ["N", 0.521, 0.8349, 0.9175], ["O", 0.0394, 0.8762, 0.9187], ["O", 0.5741, 0.7548, 0.7213], ["Nb", 0.5096, 0.6536, 0.9357], ["O", 0.9736, 0.1273, 0.779], ["O", 0.9805, 0.4337, 0.713], ["Be", 0.1125, 0.306, 0.6768], ["O", 0.9575, 0.2475, 0.6589], ["O", 0.3382, 0.6897, 0.96], ["Nb", 0.991, 0.8103, 0.7403], ["O", 0.8362, 0.127, 0.9635], ["O", 0.5921, 0.2545, 0.8827], ["O", 0.1247, 0.9053, 0.8246], ["O", 0.8863, 0.7219, 0.9582], ["Nb", 0.3068, 0.9516, 0.8159], ["Be", 0.2506, 0.6097, 0.6772], ["Be", 0.2072, 0.6911, 0.7263], ["O", 0.4114, 0.66, 0.8667], ["O", 0.1251, 0.3097, 0.9629], ["Be", 0.5087, 0.0633, 0.6529], ["O", 0.9269, 0.7836, 0.776], ["O", 0.7214, 0.3563, 0.7304], ["O", 0.7896, 0.1436, 0.6196], ["O", 0.1882, 0.3915, 0.8744], ["Nb", 0.5467, 0.2547, 0.7008], ["O", 0.9711, 0.4414, 0.6258], ["O", 0.5219, 0.1164, 0.7318], ["Nb", 0.6859, 0.3322, 0.9221], ["O", 0.2162, 0.7255, 0.663], ["O", 0.6617, 0.1222, 0.6641], ["Nb", 0.4057, 0.1787, 0.8755], ["O", 0.293, 0.1284, 0.6204], ["O", 0.6707, 0.675, 0.9169], ["O", 0.5233, 0.3288, 0.9292], ["O", 0.0907, 0.5724, 0.8484], ["O", 0.3885, 0.1238, 0.8379], ["O", 0.1925, 0.4618, 0.6626], ["Nb", 0.052, 0.7435, 0.6504], ["Be", 0.2168, 0.2796, 0.8895], ["O", 0.0826, 0.3556, 0.8127], ["Nb", 0.4463, 0.8316, 0.8764], ["Be", 0.42, 0.7222, 0.7126], ["Nb", 0.8473, 0.039, 0.6453], ["O", 0.367, 0.5284, 0.9139], ["O", 0.0611, 0.6807, 0.7313], ["Be", 0.1616, 0.0217, 0.9066], ["O", 0.1032, 0.919, 0.6675], ["N", 0.8325, 0.6869, 0.7181], ["Be", 0.0719, 0.3888, 0.6383], ["O", 0.1873, 0.8123, 0.6198], ["O", 0.6693, 0.8457, 0.6263], ["Nb", 0.8635, 0.9237, 0.7844], ["O", 0.9071, 0.6931, 0.6242], ["O", 0.4133, 0.0821, 0.785], ["N", 0.1827, 0.8426, 0.9599], ["O", 0.7226, 0.3328, 0.9612], ["Nb", 0.3267, 0.839, 0.9407], ["O", 0.829, 0.9595, 0.6828], ["O", 0.3802, 0.879, 0.8425], ["Nb", 0.666, 0.9866, 0.9382], ["Nb", 0.9986, 0.9197, 0.8536], ["Nb", 0.7898, 0.2958, 0.6483], ["Be", 0.6879, 0.2022, 0.7375], ["Nb", 0.8527, 0.6983, 0.9152], ["O", 0.4967, 0.5384, 0.9646], ["Nb", 0.0112, 0.1651, 0.9395], ["O", 0.3634, 0.3171, 0.8781], ["O", 0.728, 0.3764, 0.6792], ["O", 0.9207, 0.9503, 0.7373], ["Nb", 0.7336, 0.7869, 0.704], ["O", 0.3172, 0.1608, 0.9637], ["O", 0.3655, 0.7011, 0.6228], ["Be", 0.1186, 0.4247, 0.724], ["O", 0.6552, 0.6848, 0.6723], ["O", 0.4954, 0.9881, 0.961], ["N", 0.4201, 0.1241, 0.6715], ["O", 0.6941, 0.1488, 0.9167], ["Be", 0.3161, 0.8051, 0.6348], ["O", 0.6895, 0.8608, 0.7795], ["O", 0.3583, 0.8223, 0.7289], ["N", 0.973, 0.0204, 0.6257], ["Be", 0.2785, 0.4004, 0.6418], ["O", 0.644, 0.8325, 0.9635], ["O", 0.0139, 0.0034, 0.9619], ["Nb", 0.3503, 0.9647, 0.7524]]}, "definitions": "The barrier for holes is the channel's valence edge less the insulator's, and that for electrons is the insulator's conduction edge less the channel's. By our own rule, the glass's valence edge passes over one filled level for every 20 anions, which in oxides usually puts it 0.2 to 0.7 eV under the highest, and with nitrogen can put it further. Its conduction edge passes over up to as many empty levels that are spread over fewer than ten atoms.", "run_times": ["r²SCAN and HSE06 on the channel's crystal (4 atoms): 11 s on 16 vCPUs (Intel Xeon).", "melt, quench and vibrations of the glass with PET-MAD, 6 runs (112 atoms): 2,159 to 2,585 s each on 4 vCPUs (AMD EPYC).", "r²SCAN relaxation of the glass in the DFT code, 6 runs (112 atoms): 239 to 349 s each on 16 vCPUs (Intel Xeon).", "levels of the glass in the DFT code, once with HSE06 and twice with dielectric-dependent PBE0, 6 runs (112 atoms): 391 to 538 s each on 16 vCPUs (Intel Xeon).", "melt and quench of the insulator on the channel with PET-MAD, 10 runs (289 atoms): 562 to 2,590 s each on 16 vCPUs (AMD EPYC, Intel Xeon).", "r²SCAN relaxation of the stack in the DFT code, 10 runs (379 atoms): 465 to 917 s each on 16 vCPUs (Intel Xeon)."]}